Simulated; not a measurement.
{"formula": "Ca3InGa2", "space_group": "P4/mmm", "property": "relaxed structure and formation energy", "method": {"name": "r²SCAN", "program": "dft", "known_error": "On alloys and other crystals with few anions or none in our tests, it missed measured formation enthalpies by 0.05 eV per atom and volumes by 1.5% on average. Its competing phases and elements may have used any of our builds. Put on one zero, their energies agreed within 0.13 meV per atom in nine of ten, but about one magnetic run in fifty ended in another state."}, "notes": ["A learned potential took the relaxation's first steps, and DFT finished it. No distortion of lower symmetry was looked for, except any that an order of spins or orbitals brings, so the crystal may be unstable against one.", "The hull is built from a list of measured and predicted phases of these elements, in the same method. Most of those were relaxed by a learned potential and then loosely by DFT, which in a few left the potential's cell as it was.", "The states at the Fermi level are averaged over about 0.1 eV.", "A label such as Ca1 counts that element's sites, in the structure's order.", "The formation energy is relative to fcc Ca, tetragonal In and α-Ga.", "Our list of phases has no other structure of this formula, so none was compared."], "values": {"formation_energy_eV_per_atom": -0.509, "energy_above_hull_meV_per_atom": 42, "cohesive_energy_eV_per_atom": 2.9, "band_gap_eV": 0.0, "states_at_fermi_level_per_eV_per_atom": 0.42, "unenhanced_sommerfeld_coefficient_mJ_per_K2_per_mol_of_atoms": 0.98, "density_g_per_cm3": 4.05, "volume_Å3_per_atom": 25.57, "magnetic_order": "none", "dimensions_of_bonding": 3, "is_polar": false, "nearest_neighbours_Å": {"Ca–Ga": 3.16, "Ca–In": 3.31}, "neighbours": {"Ca1": "8 Ga at 3.16 Å and 6 Ca (2 at 3.56 and 4 at 3.71 Å)", "Ca2": "4 Ga at 3.18 Å, 4 In at 3.31 Å and 5 Ca (1 at 3.56 and 4 at 3.71 Å)", "In": "8 Ca at 3.31 Å and 4 In at 3.71 Å", "Ga": "8 Ca (4 at 3.16 and 4 at 3.18 Å)"}, "shortest_distances_of_other_pairs_Å": {"Ga–Ga": 3.53, "In–Ga": 3.82}, "lowest_mixture_of_other_formulas": [{"formula": "CaGa", "space_group": "Cmcm", "share_of_atoms": 0.667, "formation_energy_eV_per_atom": -0.534, "structure_is_from": "the Materials Project"}, {"formula": "CaIn", "space_group": "I4/mmm", "share_of_atoms": 0.333, "formation_energy_eV_per_atom": -0.586, "structure_is_from": "the Materials Project"}], "energy_above_that_mixture_meV_per_atom": 42}, "structure": {"cell": {"a": 3.706, "c": 11.167}, "sites": [["Ca", "1a", 0, 0, 0], ["Ca", "2g", 0, 0, 0.3187], ["In", "1d", 0.5, 0.5, 0.5], ["Ga", "2h", 0.5, 0.5, 0.1582]], "relaxed_in": "r²SCAN", "before_relaxation": {"source": "a calculated one from the Alexandria database", "space_group": "P4/mmm", "cell": {"a": 3.729, "c": 11.249}, "sites": [["Ca", "1a", 0, 0, 0], ["Ca", "2g", 0, 0, 0.3182], ["In", "1d", 0.5, 0.5, 0.5], ["Ga", "2h", 0.5, 0.5, 0.1585]]}}, "notes_on_the_results": {"notes": ["No lower state came from starting with parallel or opposed spins."]}, "run_times": {"relaxation_and_ground_state": ["The learned potential PET-MAD, first guess at the structure, which DFT may not use (6 atoms): 8 s on 4 vCPUs (AMD EPYC).", "r²SCAN single point, 12 runs: from 6 s (6 atoms, 196 k-points, light settings) to 22 s (12 atoms, 100 k-points, spin-polarised, light settings) on 4 vCPUs (Intel Xeon), summing to 2.5 min.", "r²SCAN relaxation (6 atoms, 256 k-points, 6 steps): 14 s on 4 vCPUs (Intel Xeon).", "r²SCAN single point with band energies (6 atoms, 288 k-points, bands at 149 k-points): 17 s on 4 vCPUs (Intel Xeon).", "Together these used 13 vCPU-minutes."]}}